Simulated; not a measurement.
{"formula": "Ca2AlMoO6", "space_group": "P2_1/c", "property": "Bader charges", "method": {"name": "r²SCAN+U (U = 2.7 eV on Mo), with Bader's analysis of the density", "program": "our DFT code", "known_error": "In our tests on over 100 crystals, our DFT code's and VASP's mean charges of an element differed by 0.01 e in the median, and by about 0.3 e at most, in perchlorates, where our DFT code's match a calculation with all the electrons."}, "notes": ["Sites are numbered by element in the order of the structure's list, and are given only where an element's atoms differ by 0.05 e or more.", "A Bader charge is not an oxidation state: in a salt it's usually smaller, and in an alloy it also counts how the atoms share the space.", "Our own script averages the atoms' charges, and gives any maximum of the density on a bond between two like atoms of a non-metal or metalloid to those atoms.", "The remaining notes are on the crystal's structure and ground state.", "The gap in r²SCAN+U may be too narrow, but a U on Mo or W can also open a gap in a crystal that is really a metal.", "r²SCAN+U can choose the wrong magnetic order, or give one to a crystal that really has none.", "A U can give moments to a compound with one d electron that really has none, as it does the metal SrVO₃, and VO₂, whose ions really pair."], "values": {"mean_charges_e": {"Ca": 1.6, "Al": 2.6, "Mo": 2.64, "O": -1.41}, "charges_of_unlike_sites_e": {"O1": -1.43, "O2": -1.37, "O3": -1.42}, "mean_basin_volumes_Å3": {"Ca": 11.2, "Al": 3.2, "Mo": 9.1, "O": 12.4}}, "structure": {"cell": {"a": 5.328, "b": 5.372, "c": 9.264, "beta": 124.63}, "sites": [["Ca", "4e", 0.2402, 0.0378, 0.7467], ["Al", "2a", 0, 0, 0], ["Mo", "2d", 0.5, 0, 0.5], ["O", "4e", 0.1635, 0.2191, 0.4603], ["O", "4e", 0.2566, 0.7148, 0.4651], ["O", "4e", 0.3144, 0.0164, 0.2427]], "relaxed_in": "r²SCAN+U (U = 2.7 eV on Mo)", "starting_structure": "a calculated one from the Alexandria database"}, "ground_state": {"method": "r²SCAN+U", "program": "our DFT code", "energy_above_hull_meV_per_atom": 8, "magnetic_order": "ferromagnetic"}, "run_times": {"this_property": ["Our DFT code, r²SCAN+U single point with Bader charges (20 atoms, 192 k-points, spin-polarised): 34 s on 16 vCPUs (AMD EPYC)."]}}